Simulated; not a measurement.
{"formula": "Na3Ag3CuF8", "space_group": "C2/m", "property": "orbital make-up of the electronic states", "method": {"name": "r²SCAN+U (U = 3 eV on Cu), with Löwdin's projections of the states", "program": "our DFT code", "known_error": "In our tests on eleven compounds of Cr to Ni, VASP's U, which acts on other orbitals than our DFT code's, gave the d states 1 to 9 points more of the valence edge, in one made the lowest empty state another band's, and moved the d states' centre up by up to 0.4 eV and the anion's p down by up to 0.6 in the five where those were compared, while another choice of orbitals often changes a share by 10 to 60% of itself."}, "notes": ["Our DFT code projects the states on free atoms' orbitals, made orthogonal by Löwdin's method, and our own script averages over energy, so counts and shares are approximate.", "A shell's centre is the mean energy of the middle 80% of its filled states, over all its element's atoms, and its marks are the means around their 10% and 90% points. Its count includes its share of the bonds, so a formally empty shell has one too.", "What a shell has below the lowest energy that is counted, as in the 2s bands of N, O and F, is left out, so its count can be short.", "Energies are from the valence-band top, and states are counted down to −12 eV. A shell may have gaps between its marks, so its centre is a mean and needn't be a level. Weight in a distant band can pull a mark far out, and the centre too.", "The U lowers the filled states of the shell that it acts on and raises the empty ones, so these figures depend on its size.", "The shares of the highest filled and the lowest empty state are means over any states that are degenerate with them. Those within 0.3 eV can differ, since a flatter band nearby can outweigh that state.", "The rest of the states lies in shells that aren't named, such as most elements' outer s, or in no orbital, as between the atoms. Most metals' empty p shells aren't projected on, so their neighbours' counts and shares take in part of that weight.", "The remaining notes are on the crystal's structure and ground state.", "In our tests on five chlorides and bromides, the gap in r²SCAN with a U was up to 1.5 eV too narrow. We have tested no fluoride, whose gap may be several eV too narrow.", "r²SCAN+U can choose the wrong magnetic order, or give one to a crystal that really has none.", "Where Cu is beyond divalent, the gap and the moments can be false: r²SCAN with a U gave both to LaCuO₃, whose films are paramagnetic metals (Wang et al., arXiv:2504.07369, 2025)."], "caution": "The crystal's structure or ground state is in some doubt; see the notes after the results.", "values": {"filled_shells": {"Ag 4d": {"electrons_per_atom": 9.9, "centre_eV": -1.17, "lower_mark_eV": -3.1, "upper_mark_eV": -0.3}, "Cu 3d": {"electrons_per_atom": 9.1, "centre_eV": -3.72, "lower_mark_eV": -6.0, "upper_mark_eV": -1.7}, "F 2p": {"electrons_per_atom": 5.7, "centre_eV": -3.63, "lower_mark_eV": -5.0, "upper_mark_eV": -1.7}}, "shares_within_0.3_eV_of_the_valence_band_top_percent": {"Ag 4d": 74, "F 2p": 25, "the rest": 1}, "shares_within_0.3_eV_of_the_conduction_band_bottom_percent": {"Cu 3d": 73, "F 2p": 18, "the rest": 8}, "shares_of_the_highest_filled_state_percent": {"Ag 4d": 68, "F 2p": 29, "Cu 3d": 1, "the rest": 2}, "shares_of_the_lowest_empty_state_percent": {"Cu 3d": 77, "F 2p": 18, "the rest": 5}, "other_spins_edge_below_the_valence_band_top_eV": 0.01, "other_spins_edge_above_the_conduction_band_bottom_eV": 0.02, "top_and_bottom_have_opposite_spins": false}, "structure": {"cell": {"a": 11.3, "b": 6.447, "c": 6.776, "beta": 121.59}, "sites": [["Na", "2a", 0, 0, 0], ["Na", "4e", 0.25, 0.25, 0], ["Ag", "2d", 0, 0.5, 0.5], ["Ag", "4f", 0.25, 0.25, 0.5], ["Cu", "2b", 0, 0.5, 0], ["F", "4i", 0.2352, 0, 0.2144], ["F", "4i", 0.2655, 0, 0.7738], ["F", "8j", 0.0132, 0.2871, 0.811]], "relaxed_in": "r²SCAN+U (U = 3 eV on Cu)", "starting_structure": "a calculated one from the Alexandria database"}, "ground_state": {"method": "r²SCAN+U", "program": "our DFT code", "energy_above_hull_meV_per_atom": 29, "magnetic_order": "ferromagnetic", "kind_of_order_is_decided_in_this_method": false}, "notes_on_the_results": {"notes": ["The remaining notes are on the crystal's structure and ground state.", "The magnetic order is undecided, since the lowest states are too close to rank with confidence.", "The electrons with a U may settle in several states, and this is the lowest that a search found in this cell."]}, "run_times": {"this_property": ["Our DFT code, r²SCAN+U single point with density of states (15 atoms, 5×5×5 k-mesh, 1,440-point k-mesh for the density of states, spin-polarised): 1.8 min on 16 vCPUs (Intel Xeon)."]}}